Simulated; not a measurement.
{"formula": "Mn4NiIrAl2", "space_group": "P-4m2", "property": "plasma frequency and Fermi velocity", "method": {"name": "r²SCAN", "program": "The DFT code and BoltzTraP2 26.3.1", "known_error": "In our tests on 28 metals, its plasma frequencies missed the measured ones by 13% in the median and were mostly too high, most of all in the magnets Fe and FeSn, at 1.7 and 2.6 times the measured."}, "notes": ["BoltzTraP2 interpolated the bands from 189 irreducible k-points. The sums over the Fermi surface are at 300 K, without spin–orbit coupling. The plasma frequency is Drude's, unscreened. All electrons are taken to have one mean free path λ, which isn't calculated. Correlations that make electrons heavier are left out.", "These are the figures of the magnetic order that is given, and can change much with that order.", "The remaining notes are on the crystal's structure and ground state.", "A non-collinear magnetic order, of which none was calculated, may be lower.", "r²SCAN can give a metal moments that are too large, or that the real one lacks, and can choose the wrong order.", "r²SCAN's large moments on Mn made several metals' volumes over 5% too large in our tests."], "structure": {"cell": {"a": 4.303, "c": 5.764}, "sites": [["Mn", "1a", 0, 0, 0], ["Mn", "1c", 0.5, 0.5, 0.5], ["Mn", "2g", 0, 0.5, 0.2352], ["Ni", "1b", 0.5, 0.5, 0], ["Ir", "1d", 0, 0, 0.5], ["Al", "2g", 0, 0.5, 0.7555]], "relaxed_in": "r²SCAN", "starting_structure": "a calculated one from the Open Quantum Materials Database"}, "values": {"plasma_frequency_eV": 3.97, "rms_fermi_velocity_1e5_m_per_s": 4.25, "resistivity_times_mean_free_path_1e-16_ohm_m2": 13.9, "lowest_plasma_frequency_eV": 2.89, "highest_plasma_frequency_eV": 4.41, "resistivity_times_mean_free_path_along_best_axis_1e-16_ohm_m2": 11.6, "resistivity_times_mean_free_path_along_worst_axis_1e-16_ohm_m2": 23.2, "spin_polarisation_of_current_percent": -38}, "ground_state": {"method": "r²SCAN", "program": "dft", "energy_above_hull_meV_per_atom": 18, "magnetic_order": "ferrimagnetic"}, "notes_on_the_results": {"notes": ["The plasma frequency is 4.41 eV in the ab plane and 2.89 along c, with a root mean square of 3.97.", "The resistivity times λ is 11.6 × 10⁻¹⁶ Ω m² in the ab plane and 23.2 along c, with a harmonic mean of 13.9.", "The mean plasma frequency is 2.21 eV for the majority spin and 3.29 eV for the minority spin, which add in squares. In these sums the two spins have 0.20 and 0.24 states per eV and atom, with root-mean-square velocities of 3.53 and 4.75 × 10⁵ m/s. With one relaxation time, the current's spin polarisation is 38%, in favour of the minority spin."]}, "run_times": {"this_property": ["r²SCAN single point with band energies, 3 runs (8 atoms, 768 k-points, spin-polarised): from 11 s (bands at 75 k-points) to 28 s (bands at 320 k-points) on 16 vCPUs (AMD EPYC), summing to 54 s.", "BoltzTraP2, band interpolation and Boltzmann transport, 2 runs (8 atoms): 4 s (8 bands, 75 irreducible k-points) and 5 s (9 bands, 189 irreducible k-points) on 4 vCPUs (AMD EPYC).", "Together these used 15 vCPU-minutes."]}}